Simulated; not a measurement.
{"series": "Ions by the loss of Me from MMe(hfac), in the gas", "what_changes": "the central atom, M", "about": "These values are gathered from the members' own records, and the series may have further members that aren't given here. A pair of members is compared in the methods that have both. The methods disagree on it if two put it in opposite orders, each by more than any stated margin, and it's otherwise too close to tell if one is within that margin. Signs are counted likewise. A percentage is null where the mean size is within the margin. Agreement between methods doesn't show that they're right.", "quantities": [{"quantity": "the threshold at 0 K of dissociative attachment, with the electron on what is lost, in eV", "methods_and_checks": ["A threshold is the least energy that an electron has to bring for the parts at rest, with no barrier or resonance calculated, and a negative one means that the step gives out energy. Single points in PySCF, in a triple-zeta basis with diffuse functions (quadruple zeta for CCSD(T)), on ωB97X-D3(BJ) structures, with a shared spin–orbit shift and, unless the value is vertical, zero-point energy. A member may never have been made. Each ion has the lowest form that any start reached. Other isomers weren't searched for, and may lie lower. Thresholds of attachment aren't checked against measurements."], "members": [{"member": "e⁻ + ZnMe(hfac) → Zn(hfac) + CH3⁻", "ωB97M-V": 3.15, "PBE0-D3(BJ)": 3.15, "r²SCAN-D4": 3.08, "B2GP-PLYP-D3(BJ)": 3.14}, {"member": "e⁻ + AlMe(hfac) → Al(hfac) + CH3⁻", "ωB97M-V": 2.94, "PBE0-D3(BJ)": 3.14, "r²SCAN-D4": 3.24, "B2GP-PLYP-D3(BJ)": 3.0}, {"member": "e⁻ + GaMe(hfac) → Ga(hfac) + CH3⁻", "ωB97M-V": 1.28, "PBE0-D3(BJ)": 1.53, "r²SCAN-D4": 1.52, "B2GP-PLYP-D3(BJ)": 1.37}, {"member": "e⁻ + InMe(hfac) → In(hfac) + CH3⁻", "ωB97M-V": 0.63, "PBE0-D3(BJ)": 0.75, "r²SCAN-D4": 0.79, "B2GP-PLYP-D3(BJ)": 0.6}], "agreement": {"margin": 0.05, "all methods": {"on_each_member's_sign": {"agree": 4, "disagree": 0}, "on_each_pair's_order": {"agree": 5, "disagree": 1}}, "PBE0-D3(BJ) against ωB97M-V": {"on_each_member's_sign": {"agree": 4, "disagree": 0}, "on_each_pair's_order": {"agree": 5, "disagree": 0, "too_close_to_tell": 1}, "mean_difference": 0.143, "mean_absolute_difference_as_percent_of_the_mean_size": 7.1, "mean_absolute_difference_in_changes_between_members_as_percent_of_their_mean_size": 9.0}, "r²SCAN-D4 against ωB97M-V": {"on_each_member's_sign": {"agree": 4, "disagree": 0}, "on_each_pair's_order": {"agree": 5, "disagree": 1}, "mean_difference": 0.158, "mean_absolute_difference_as_percent_of_the_mean_size": 9.6, "mean_absolute_difference_in_changes_between_members_as_percent_of_their_mean_size": 12.9}, "B2GP-PLYP-D3(BJ) against ωB97M-V": {"on_each_member's_sign": {"agree": 4, "disagree": 0}, "on_each_pair's_order": {"agree": 6, "disagree": 0}, "mean_difference": 0.0275, "mean_absolute_difference_as_percent_of_the_mean_size": 2.4, "mean_absolute_difference_in_changes_between_members_as_percent_of_their_mean_size": 4.7}}}, {"quantity": "the threshold at 0 K of dissociative ionisation, in eV", "methods_and_checks": ["A threshold is the least energy that an electron has to bring for the parts at rest, with no barrier or resonance calculated, and a negative one means that the step gives out energy. Single points in PySCF, in a triple-zeta basis with diffuse functions (quadruple zeta for CCSD(T)), on ωB97X-D3(BJ) structures, with a shared spin–orbit shift and, unless the value is vertical, zero-point energy. A member may never have been made. Each ion has the lowest form that any start reached. Other isomers weren't searched for, and may lie lower. The check that follows covers only the members that are marked as within it. On 16 measured thresholds of dissociative ionisation (of halomethanes, three hydrides and three carbonyls), ωB97M-V is off by a mean of 0.25 eV (2.1%), which passes the limit of 3% that was set beforehand, as do its trends."], "members": [{"member": "e⁻ + ZnMe(hfac) → Zn(hfac)⁺ + CH3 + 2 e⁻", "ωB97M-V": 11.02, "PBE0-D3(BJ)": 10.95, "r²SCAN-D4": 10.94, "B2GP-PLYP-D3(BJ)": 10.95}, {"member": "e⁻ + AlMe(hfac) → Al(hfac)⁺ + CH3 + 2 e⁻", "ωB97M-V": 10.91, "PBE0-D3(BJ)": 10.75, "r²SCAN-D4": 10.62, "B2GP-PLYP-D3(BJ)": 10.66}, {"member": "e⁻ + GaMe(hfac) → Ga(hfac)⁺ + CH3 + 2 e⁻", "ωB97M-V": 10.48, "PBE0-D3(BJ)": 10.43, "r²SCAN-D4": 10.31, "B2GP-PLYP-D3(BJ)": 10.34}, {"member": "e⁻ + InMe(hfac) → In(hfac)⁺ + CH3 + 2 e⁻", "ωB97M-V": 9.58, "PBE0-D3(BJ)": 9.55, "r²SCAN-D4": 9.65, "B2GP-PLYP-D3(BJ)": 9.56}], "agreement": {"margin": 0.05, "all methods": {"on_each_member's_sign": {"agree": 4, "disagree": 0}, "on_each_pair's_order": {"agree": 6, "disagree": 0}}, "PBE0-D3(BJ) against ωB97M-V": {"on_each_member's_sign": {"agree": 4, "disagree": 0}, "on_each_pair's_order": {"agree": 6, "disagree": 0}, "mean_difference": -0.0775, "mean_absolute_difference_as_percent_of_the_mean_size": 0.7, "mean_absolute_difference_in_changes_between_members_as_percent_of_their_mean_size": 8.6}, "r²SCAN-D4 against ωB97M-V": {"on_each_member's_sign": {"agree": 4, "disagree": 0}, "on_each_pair's_order": {"agree": 6, "disagree": 0}, "mean_difference": -0.118, "mean_absolute_difference_as_percent_of_the_mean_size": 1.5, "mean_absolute_difference_in_changes_between_members_as_percent_of_their_mean_size": 24.6}, "B2GP-PLYP-D3(BJ) against ωB97M-V": {"on_each_member's_sign": {"agree": 4, "disagree": 0}, "on_each_pair's_order": {"agree": 6, "disagree": 0}, "mean_difference": -0.12, "mean_absolute_difference_as_percent_of_the_mean_size": 1.1, "mean_absolute_difference_in_changes_between_members_as_percent_of_their_mean_size": 16.0}}}, {"quantity": "the threshold at 0 K of dissociative attachment, with the electron on what remains, in eV", "methods_and_checks": ["A threshold is the least energy that an electron has to bring for the parts at rest, with no barrier or resonance calculated, and a negative one means that the step gives out energy. Single points in PySCF, in a triple-zeta basis with diffuse functions (quadruple zeta for CCSD(T)), on ωB97X-D3(BJ) structures, with a shared spin–orbit shift and, unless the value is vertical, zero-point energy. A member may never have been made. Each ion has the lowest form that any start reached. Other isomers weren't searched for, and may lie lower. Thresholds of attachment aren't checked against measurements."], "members": [{"member": "e⁻ + ZnMe(hfac) → Zn(hfac)⁻ + CH3", "ωB97M-V": 0.79, "PBE0-D3(BJ)": 0.75, "r²SCAN-D4": 0.7, "B2GP-PLYP-D3(BJ)": 0.73}, {"member": "e⁻ + AlMe(hfac) → Al(hfac)⁻ + CH3", "ωB97M-V": 0.78, "PBE0-D3(BJ)": 0.73, "r²SCAN-D4": 0.69, "B2GP-PLYP-D3(BJ)": 0.76}, {"member": "e⁻ + GaMe(hfac) → Ga(hfac)⁻ + CH3", "ωB97M-V": -0.45, "PBE0-D3(BJ)": -0.41, "r²SCAN-D4": -0.56, "B2GP-PLYP-D3(BJ)": -0.41}, {"member": "e⁻ + InMe(hfac) → In(hfac)⁻ + CH3", "ωB97M-V": -0.88, "PBE0-D3(BJ)": -0.94, "r²SCAN-D4": -1.06, "B2GP-PLYP-D3(BJ)": -0.92}], "agreement": {"margin": 0.05, "all methods": {"on_each_member's_sign": {"agree": 4, "disagree": 0}, "on_each_pair's_order": {"agree": 5, "disagree": 0, "too_close_to_tell": 1}}, "PBE0-D3(BJ) against ωB97M-V": {"on_each_member's_sign": {"agree": 4, "disagree": 0}, "on_each_pair's_order": {"agree": 5, "disagree": 0, "too_close_to_tell": 1}, "mean_difference": -0.0275, "mean_absolute_difference_as_percent_of_the_mean_size": 6.6, "mean_absolute_difference_in_changes_between_members_as_percent_of_their_mean_size": 5.0}, "r²SCAN-D4 against ωB97M-V": {"on_each_member's_sign": {"agree": 4, "disagree": 0}, "on_each_pair's_order": {"agree": 5, "disagree": 0, "too_close_to_tell": 1}, "mean_difference": -0.118, "mean_absolute_difference_as_percent_of_the_mean_size": 16.2, "mean_absolute_difference_in_changes_between_members_as_percent_of_their_mean_size": 4.6}, "B2GP-PLYP-D3(BJ) against ωB97M-V": {"on_each_member's_sign": {"agree": 4, "disagree": 0}, "on_each_pair's_order": {"agree": 5, "disagree": 0, "too_close_to_tell": 1}, "mean_difference": -0.02, "mean_absolute_difference_as_percent_of_the_mean_size": 5.5, "mean_absolute_difference_in_changes_between_members_as_percent_of_their_mean_size": 5.1}}}]}